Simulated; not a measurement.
{"what": "The least recoil energy that knocks HfS off a surface, as in sputtering and in the ion step of plasma atomic layer etching", "surface": "bare monoclinic HfO₂(-111), then modified (O replaced by S: 4 in the cell, or 3.1 per nm²)", "kick": "It's given to the group HfS, led by its Hf, with ligands that it shared with its neighbours, along the outward normal. All its atoms get the same velocity, whereas a real collision usually hits one. Of a recoil of the Hf alone, only 85% would be the motion of the group as a whole, so its threshold could be quite different.", "series": "Other records change the material, its ending, the modifier, its coverage, the kicked atoms or the angle.", "method": "Born–Oppenheimer molecular dynamics in plane-wave PAW DFT, with r²SCAN in VASP, a cutoff of 400 eV and no dipole correction. It has Γ alone, Gaussian smearing of 0.08 eV, whose free energy it follows, and the PAW files Hf_pv, O and S.", "search": "The kicked atoms are given one common velocity, and the rest start still, at 0 K. Velocity Verlet moves them on VASP's forces, with no thermostat and a time step that keeps each move under about 0.1 Å. As bonds stretch, the electrons are solved again from spin-polarised starts, and a lower state is taken. A trial near the threshold then goes back to about where that state became the lower. The energy that it still gains is added to the outward motion of the kicked atoms and their ligands. A trial ends once the leading atom has turned back, or has come clear, with whatever it carries, by 2.5 Å more than the covalent radii's sum and at least 4 Å, or by 0.8 Å less once it's over the whole slab and pulled by under 0.2 eV/Å. One that does neither in 1.6 ps or 700 steps, or that nears the slab's next image, counts as not leaving. One that is clear counts as leaving if it has energy to spare. That is its kinetic energy along the normal, less the binding that remains and the numerical drift of the total energy, of which a hot molecule, or one with atoms that weren't kicked, is charged only its rise's share. The binding comes from the slab and the fragment calculated apart, each neutral and as it stands. Kicks are tried until one that takes it off and one that doesn't lie within 6%. That assumes that a stronger kick never does less, which can fail where the atom runs into others or can take them with it. Where that seemed likely, a weaker kick was tried too.", "limits": "This is one site and one direction, and counts only the first flight. What leaves is taken to be neutral, and the electrons stay in their lowest state that was found. Their total spin is free to change, which a real flight may be too quick for, and would then cost more. There are no vibrations, which would spread the threshold, and no spin–orbit coupling, which would lower it for a heavy open-shell atom. It isn't the ion energy at which sputtering begins, since an ion passes on only part of its energy, and that has to be turned outwards.", "check_against_measurements": "Three thresholds in r²SCAN were checked against electron-beam damage. A threshold's largest part is the energy to free an atom, which was checked by 24 elements' cohesive energies, without zero-point or spin–orbit terms. In r²SCAN those are a mean of 0.36 eV (6%) off, and the differences between elements 0.51 eV (25%), of which 94% have the right sign. The three thresholds meet the marks that were set beforehand, and those differences miss theirs, of 20%. Neither check has a surface of this sort, so it's unchecked.", "slab": "Hf₃₆O₆₈S₄, over 131 Å². The slab was cut from the bulk crystal, with 3 trilayers, of which the lowest is held. Its back is bare and relaxed. The modified layer is the lowest, in r²SCAN+rVV10 in our DFT code, of those that learned potentials proposed after 6,014 trial structures. A plasma leaves a layer that is less ordered, and often thicker. Its lattice is r²SCAN+rVV10's, from our DFT code. Its free atoms were relaxed in r²SCAN in VASP, to a largest force of 0.04 eV/Å.", "threshold_in_r²SCAN": {"eV": 16.8, "between_eV": [16.37, 17.27], "found": "as the middle of those two kicks, to within 2.7%", "the_Hf_leaves_just_above_it_as": "HfS₂"}, "the_kicked_atoms": {"about": "In r²SCAN, before the kick. Bonds are judged by distance, up to 1.25 times the covalent radii's sum, but none is counted between a compound's cations, and only one for an H on a non-metal. Bader's charges scatter by about 0.1 e between like atoms.", "kicked_mass_Da": 210.6, "depth_of_the_Hf_under_the_highest_atom_Å": 1.48, "bonds_to_the_rest_Å": {"Hf–O": [2.0, 2.04, 2.15, 2.18], "Hf–S": [2.64], "S–Hf": [2.44]}, "bonds_within_the_group_Å": {"Hf–S": [2.45]}, "Bader_charges_e": {"the_kicked_Hf": 2.46, "the_whole_group": 1.39, "mean_of_the_atoms_that_hold_it": {"Hf": 2.51, "O": -1.3, "S": -1.16}}, "the_slab's_gap_on_these_k_points_eV": 2.93}, "frozen_removal_energy": {"about": "The energy to take the kicked atoms far away with every atom frozen, theirs and the slab's, as single points on the r²SCAN structure. The slab and the free atoms are each neutral, and each the lowest that a few starting spins led to. The other methods start from r²SCAN's electronic states, and only rVV10 has long-range dispersion. Nothing relaxes, so it's more than a desorption energy.", "eV": {"r²SCAN": 17.65, "r²SCAN+rVV10": 18.13, "PBEsol": 17.24, "RPBE": 14.95, "HSE06": 17.69}, "the_methods": "agree that it costs energy", "spread_eV": 3.19, "spread_%_of_r²SCAN's": 18.0, "moments_in_r²SCAN_μB": {"free HfS": 0, "the slab that is left": 2.0}}, "trials_in_r²SCAN": [{"kick_eV": 16.37, "outcome": "the Hf turned back", "after_fs": 455, "steps_calculated": 155, "highest_rise_of_the_group's_centre_Å": 4.29, "drift_of_the_total_energy_%_of_the_kick": 4.3}, {"kick_eV": 17.27, "outcome": "HfS₂ leaves", "after_fs": 360, "steps_calculated": 124, "highest_rise_of_the_group's_centre_Å": 5.32, "binding_that_remains_eV": 0.26, "spare_eV": 0.12, "drift_of_the_total_energy_%_of_the_kick": 3.3}, {"kick_eV": 19.35, "outcome": "HfS₂ leaves", "after_fs": 208, "steps_calculated": 76, "highest_rise_of_the_group's_centre_Å": 4.89, "kinetic_energy_along_the_normal_eV": 2.58, "binding_that_remains_eV": 0.3, "spare_eV": 2.1, "drift_of_the_total_energy_%_of_the_kick": 1.4}, {"kick_eV": 25.01, "outcome": "HfS₂ leaves", "after_fs": 182, "steps_calculated": 76, "highest_rise_of_the_group's_centre_Å": 5.77, "kinetic_energy_along_the_normal_eV": 6.97, "binding_that_remains_eV": 0.15, "spare_eV": 6.64, "drift_of_the_total_energy_%_of_the_kick": 0.8}], "the_slowest_flight_that_left": {"about": "In r²SCAN, after the kick of 17.27 eV. The rise, the kinetic energy and the pull are along the normal, for the centre of mass of the kicked atoms with any ligands that hung on them, less any that have broken away. Their moment is that within the PAW spheres, which hold only part of it.", "columns": ["fs", "rise_Å", "kinetic_energy_eV", "the_cell's_potential_energy_eV", "pull_back_eV_per_Å", "moment_μB"], "rows": [[14.43, 0.56, 15.18, 1.88, 5.54, 0.0], [29.12, 1.08, 12.31, 3.97, 5.23, 0.0], [42.4, 1.51, 10.2, 5.74, 4.75, 0.0], [60.1, 2.01, 7.8, 7.99, 4.79, 0.0], [80.83, 2.52, 5.42, 9.75, 4.49, 0.0], [107.83, 3.05, 3.13, 11.11, 4.27, 0.0], [140.83, 3.51, 1.62, 12.45, 0.25, 0.0], [182.83, 4.02, 1.12, 13.78, 3.22, 0.0], [245.82, 4.52, 0.8, 13.43, 0.86, 0.0], [314.82, 5.02, 0.69, 13.77, 0.47, 0.0]], "hardest_pull_eV_per_Å": 5.64, "as_HfS₂_comes_clear": {"angle_from_the_normal_deg": 26, "kinetic_energy_of_its_sideways_motion_eV": 0.15, "kinetic_energy_of_its_rotation_and_vibration_eV": 0.8, "kinetic_energy_of_the_slab_eV": 2.02, "largest_move_of_an_atom_of_the_slab_Å": 0.77}}, "tests_of_the_method": {"The frozen removal energy in r²SCAN on a shifted 2×2 mesh": {"eV": 17.68, "difference_eV": 0.03, "difference_%": 0.1}}, "structure": {"about": "In Å, with atoms counted from 0.", "cell": [[11.87, 0.0, 0.0], [-4.945, 11.033, 0.0], [0.0, 0.0, 23.4]], "symbols": ["O", "O", "O", "O", "O", "O", "O", "O", "O", "Hf", "Hf", "Hf", "O", "O", "O", "Hf", "Hf", "Hf", "Hf", "Hf", "Hf", "O", "O", "O", "Hf", "Hf", "Hf", "O", "O", "O", "O", "O", "O", "O", "O", "O", "O", "O", "O", "O", "O", "O", "O", "O", "O", "Hf", "Hf", "Hf", "O", "O", "O", "Hf", "Hf", "Hf", "Hf", "Hf", "Hf", "O", "O", "O", "Hf", "Hf", "Hf", "O", "O", "O", "O", "O", "O", "O", "O", "O", "O", "O", "O", "O", "O", "O", "O", "O", "O", "Hf", "Hf", "Hf", "O", "O", "O", "Hf", "Hf", "Hf", "Hf", "Hf", "Hf", "O", "O", "O", "Hf", "Hf", "Hf", "O", "O", "O", "O", "S", "O", "S", "S", "S"], "positions": [[-3.286, 10.529, 2.0], [2.319, 6.852, 2.0], [7.924, 3.174, 2.0], [4.985, 4.093, 2.448], [10.59, 0.416, 2.448], [-0.62, 7.771, 2.448], [4.385, 0.5, 2.553], [5.045, 7.855, 2.553], [-1.22, 4.177, 2.553], [-1.768, 9.662, 2.904], [3.837, 5.984, 2.904], [9.442, 2.306, 2.904], [2.559, 4.306, 2.949], [8.164, 0.628, 2.949], [-3.046, 7.983, 2.949], [3.79, 2.556, 3.16], [4.451, 9.911, 3.16], [-1.815, 6.234, 3.16], [0.645, 3.773, 3.445], [6.25, 0.095, 3.445], [6.91, 7.45, 3.445], [1.771, 1.988, 3.136], [2.431, 9.343, 3.136], [8.036, 5.665, 3.136], [0.579, 0.316, 3.425], [1.239, 7.671, 3.425], [6.844, 3.994, 3.425], [5.826, 2.098, 3.943], [6.486, 9.454, 3.943], [0.221, 5.776, 3.943], [0.09, 9.564, 4.154], [5.695, 5.886, 4.154], [-0.571, 2.208, 4.154], [-2.697, 10.416, 4.492], [2.908, 6.738, 4.492], [8.513, 3.06, 4.492], [3.734, 2.884, 5.123], [4.395, 10.246, 5.124], [-1.876, 6.554, 5.123], [1.026, 3.84, 5.498], [6.631, 0.16, 5.495], [7.291, 7.523, 5.491], [0.232, 0.278, 5.74], [0.889, 7.627, 5.734], [6.498, 3.95, 5.733], [5.485, 2.023, 6.02], [6.139, 9.38, 6.021], [-0.119, 5.705, 6.023], [4.216, 0.429, 6.217], [4.876, 7.784, 6.207], [-1.377, 4.101, 6.254], [0.37, 9.594, 6.27], [5.978, 5.92, 6.268], [-0.286, 2.246, 6.299], [-2.67, 10.88, 6.49], [2.937, 7.203, 6.499], [8.541, 3.526, 6.497], [-1.577, 9.033, 6.539], [4.043, 5.346, 6.545], [9.65, 1.67, 6.564], [2.782, 3.77, 6.728], [8.379, 0.082, 6.732], [-2.835, 7.446, 6.724], [1.764, 1.838, 7.081], [2.426, 9.184, 7.076], [8.033, 5.513, 7.07], [1.609, 5.596, 7.243], [7.217, 1.916, 7.237], [-4.005, 9.274, 7.248], [4.52, 2.878, 7.615], [5.165, 10.225, 7.622], [-1.096, 6.595, 7.599], [0.364, 10.037, 8.289], [5.981, 6.397, 8.281], [-0.266, 2.669, 8.372], [-2.374, 10.857, 8.626], [3.239, 7.141, 8.623], [8.846, 3.49, 8.623], [2.503, 3.743, 8.809], [8.079, 0.063, 8.812], [-3.128, 7.431, 8.816], [1.44, 1.746, 9.307], [2.042, 9.14, 9.335], [7.636, 5.486, 9.327], [0.183, 0.145, 9.559], [0.856, 7.486, 9.636], [6.455, 3.828, 9.576], [1.927, 5.699, 9.345], [7.535, 2.034, 9.332], [-3.688, 9.395, 9.337], [4.458, 3.178, 9.598], [5.097, 10.534, 9.603], [-1.163, 6.864, 9.58], [5.678, 1.508, 9.83], [6.321, 8.872, 9.853], [0.015, 5.183, 9.664], [-0.498, 10.889, 9.876], [5.085, 7.219, 9.869], [-1.232, 3.581, 9.867], [3.288, 1.651, 10.242], [3.904, 9.02, 10.257], [-2.367, 5.367, 10.265], [6.652, 6.371, 10.726], [-1.863, 8.981, 11.016], [1.063, 10.046, 10.731], [9.313, 1.602, 11.014], [3.757, 5.293, 11.022], [0.549, 2.763, 11.344]], "held_atoms": [0, 1, 2, 3, 4, 5, 6, 7, 8, 9, 10, 11, 12, 13, 14, 15, 16, 17, 18, 19, 20, 21, 22, 23, 24, 25, 26, 27, 28, 29, 30, 31, 32, 33, 34, 35], "kicked_atoms": [98, 107], "direction_of_the_kick": [0, 0, 1], "moves_of_over_0.2_Å_by_the_end_of_the_trial_at_17.27_eV": {"O 44": [-0.11, -0.09, 0.14], "O 65": [0.05, 0.0, -0.48], "O 72": [-0.09, -0.27, 0.1], "O 73": [0.05, -0.29, 0.14], "O 74": [-0.07, -0.76, 0.08], "O 77": [-0.51, 0.29, -0.06], "O 78": [-0.12, -0.17, -0.04], "O 79": [0.33, 0.37, 0.31], "O 80": [-0.09, -0.21, -0.08], "Hf 81": [-0.01, -0.19, -0.11], "Hf 82": [-0.06, -0.24, 0.07], "Hf 83": [-0.15, -0.12, 0.57], "O 84": [0.18, -0.2, 0.46], "O 85": [-0.19, -0.18, -0.06], "O 86": [-0.14, -0.18, 0.61], "Hf 87": [-0.27, -0.17, -0.17], "Hf 88": [-0.17, 0.08, -0.22], "Hf 91": [0.19, -0.06, -0.09], "Hf 92": [-0.13, -0.34, -0.12], "O 93": [-0.13, -0.17, -0.26], "O 94": [-0.01, -0.16, -0.34], "O 95": [-0.18, -0.29, -0.18], "Hf 96": [-0.05, -0.18, 0.13], "Hf 98": [0.21, 1.17, 5.27], "O 99": [-0.18, -0.11, 0.13], "O 101": [-0.23, 0.29, 0.47], "O 102": [-0.32, 0.03, 0.29], "S 105": [2.18, 1.21, 3.44], "S 106": [-0.26, -0.05, -0.15], "S 107": [-2.96, 2.3, 5.62]}}, "run_times": ["r²SCAN relaxation in VASP (108 atoms): 609 s on 32 vCPUs (AMD EPYC).", "single point in VASP (r²SCAN), 7 runs (105 to 108 atoms): 74 to 1,596 s each on 32 vCPUs (AMD EPYC, Intel Xeon).", "single points of a free atom or molecule in VASP, in several spin states (r²SCAN), 4 runs (2 to 3 atoms): 120 to 154 s each on 16 vCPUs (AMD EPYC).", "a leg of a r²SCAN trajectory in VASP, 10 runs (108 atoms): 2,080 to 4,989 s each on 32 vCPUs (AMD EPYC, Intel Xeon).", "single points in VASP (r²SCAN, r²SCAN+rVV10, PBEsol, RPBE), 2 runs (106 to 108 atoms): 195 to 683 s each on 32 vCPUs (AMD EPYC).", "single points of a free atom or molecule in VASP, in several spin states (r²SCAN, r²SCAN+rVV10, PBEsol, RPBE) (2 atoms): 216 s on 16 vCPUs (AMD EPYC).", "r²SCAN single point in VASP, with Bader's charges by critic2 (108 atoms): 177 s on 32 vCPUs (AMD EPYC).", "single points in VASP (r²SCAN, HSE06), 2 runs (106 to 108 atoms): 1,151 to 1,984 s each on 32 vCPUs (AMD EPYC, Intel Xeon).", "single points of a free atom or molecule in VASP, in several spin states (r²SCAN, HSE06) (2 atoms): 199 s on 16 vCPUs (Intel Xeon)."]}